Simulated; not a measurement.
{"formula": "TlSrVO4", "space_group": "P2_12_12_1", "property": "electric field gradients and quadrupole couplings", "method": {"name": "r²SCAN", "program": "dft", "known_error": "In our tests on 74 crystals, 83 quadrupole couplings of various elements lay typically 10% from the measured ones, and within 25% four times in five, though small ones can be far off."}, "notes": ["The gradients are for atoms at rest. Vzz is the tensor's principal value of largest size. A coupling is the size of eQVzz/h, for the isotope's tabulated quadrupole moment Q (Stone, IAEA, INDC(NDS)-0833, 2021). A site's number counts its element's sites in the structure's order.", "Spin–orbit coupling is left out, which can move the gradients at and beside Tl. In our tests it moved some heavy elements' by next to nothing, and Bi's in Bi₂Se₃ by over half.", "We haven't compared a gradient at Tl with measurement, so the known error doesn't cover it.", "The remaining notes are on the crystal's structure and ground state.", "In our tests on thirteen oxides of pentavalent V, the gap in r²SCAN was from 13% narrower than the measured one to 30% wider, and more often wider."], "caution": "Some of these results are doubtful; see the notes after them.", "structure": {"cell": {"a": 5.863, "b": 7.572, "c": 10.01}, "sites": [["Tl", "4a", 0.0211, 0.0857, 0.422], ["Sr", "4a", 0.0234, 0.2508, 0.7949], ["V", "4a", 0.0155, 0.5319, 0.418], ["O", "4a", -0.001, 0.4486, 0.5776], ["O", "4a", 0.069, 0.7517, 0.4357], ["O", "4a", 0.238, 0.9923, 0.1643], ["O", "4a", 0.2459, 0.4504, 0.3329]], "relaxed_in": "r²SCAN", "starting_structure": "a measured one from the Crystallography Open Database"}, "values": {"sites": {"Tl": {"Vzz_1e21_V_per_m2": -7.35, "asymmetry": 0.49}, "Sr": {"Vzz_1e21_V_per_m2": -6.06, "asymmetry": 0.77, "isotope": "87Sr", "quadrupole_coupling_size_MHz": 44.7, "highest_NQR_line_MHz": 7.08}, "V": {"Vzz_1e21_V_per_m2": 2.5, "asymmetry": 0.7, "Vzz_axis": "at 28° to its shortest bond (to O)", "isotope": "51V", "quadrupole_coupling_size_MHz": 3.14, "highest_NQR_line_MHz": 0.638}, "O1": {"Vzz_1e21_V_per_m2": -1.12, "asymmetry": 0.97, "isotope": "17O", "quadrupole_coupling_size_MHz": 0.696, "highest_NQR_line_MHz": 0.185}, "O2": {"Vzz_1e21_V_per_m2": 2.15, "asymmetry": 0.38, "isotope": "17O", "quadrupole_coupling_size_MHz": 1.33, "highest_NQR_line_MHz": 0.389}, "O3": {"Vzz_1e21_V_per_m2": -1.27, "asymmetry": 0.82, "isotope": "17O", "quadrupole_coupling_size_MHz": 0.786, "highest_NQR_line_MHz": 0.214}, "O4": {"Vzz_1e21_V_per_m2": -1.02, "asymmetry": 0.71, "isotope": "17O", "quadrupole_coupling_size_MHz": 0.629, "highest_NQR_line_MHz": 0.174}}}, "ground_state": {"method": "r²SCAN", "program": "dft", "energy_above_hull_meV_per_atom": 0, "magnetic_order": "none"}, "notes_on_the_results": {"notes": ["By Löwdin's projections, V's d orbitals hold 3.31 electrons, and dxy + dx²−y² − (dxz + dyz)/2 − dz² is +0.02, with z along the axis of Vzz. These counts move charge from anions to cations, so they compare only between sites with like neighbours, and to about 0.03 electron. A positive imbalance makes Vzz more positive, but uneven p orbitals, which aren't counted, often outweigh it.", "Where the asymmetry is near 1, Vzz's sign and axis say little."]}, "run_times": {"this_property": ["r²SCAN single point with electric field gradients (28 atoms, 90 k-points): 14 s on 16 vCPUs (AMD EPYC).", "r²SCAN single point (28 atoms, 90 k-points): 29 s on 16 vCPUs (AMD EPYC).", "Together these used 11 vCPU-minutes."]}}